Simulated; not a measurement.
{"formula": "Sc3PS2", "space_group": "Immm", "property": "band gap", "method": {"name": "HSE06, without phonons or spin–orbit coupling", "program": "dft", "known_error": "In our tests HSE06 closed several narrow gaps, of up to 0.3 eV, and an optical one of 0.75 eV. A zero can also be false where the real crystal has a lower symmetry."}, "notes": ["The calculation keeps the crystal's symmetry, so it could miss a gap that needs orbitals or charges to order, or atoms to pair."], "values": {"band_gap_eV": 0.0}, "structure": {"cell": {"a": 3.712, "b": 5.234, "c": 11.173}, "sites": [["Sc", "2a", 0, 0, 0], ["Sc", "4i", 0, 0, 0.3401], ["P", "2d", 0.5, 0, 0.5], ["S", "4j", 0.5, 0, 0.1682]], "relaxed_in": "r²SCAN", "starting_structure": "a calculated one from the Alexandria database"}, "ground_state": {"method": "r²SCAN", "program": "dft", "energy_above_hull_meV_per_atom": 0, "band_gap_eV": 0.0, "magnetic_order": "none"}, "run_times": {"this_property": ["HSE06 single point with band energies (6 atoms, 135 k-points, bands at 9 k-points): 14 s on 16 vCPUs (AMD EPYC)."]}}